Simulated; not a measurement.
{"formula": "AgCu2TeSe4", "space_group": "I-42m", "property": "optical response and colour of a metal", "method": {"name": "r²SCAN+rVV10", "program": "dft", "known_error": "In our tests on 21 metals, its reflectance near 633 nm missed the measured one by 4 percentage points in the median, but by 19 to 28 in copper, TiN and AuAl₂, and in an earlier test by 38 in VN."}, "notes": ["The spectrum is that of independent particles, without local fields or spin–orbit coupling. The free electrons' damping isn't calculated, but taken as 0.1 eV. The transitions between bands are smeared by 0.1 eV, and their lifetimes, which would smooth peaks and dips, are left out.", "A reflectance is a flat surface's at normal incidence, and the colour is that of its mirror reflection in daylight. They and ε are means over polarisations. The film is free-standing and has that mean ε, and the sunlight is AM1.5G. The sphere is far smaller than the wavelength, and a value for a range is a mean over photon energy.", "r²SCAN+rVV10 puts the filled d bands of Cu too high, so any transitions from them begin too low, in a true metal by some tenths of an eV.", "The lowest plasmon is taken as the first energy at which ε₁ rises through zero with an ε₂ under 2, or under 5 if that zero is sharp. The strongest peak of energy loss can lie far higher. Over 8 eV ε₁ often grazes zero, so the plasmon can be many eV wide, and another zero could have counted. Its energy hasn't been tested against measurement."], "structure": {"cell": {"a": 5.782, "c": 11.637}, "sites": [["Ag", "2a", 0, 0, 0], ["Cu", "4d", 0, 0.5, 0.25], ["Te", "2b", 0, 0, 0.5], ["Se", "8i", 0.2443, 0.2443, 0.146]], "relaxed_in": "r²SCAN+rVV10", "starting_structure": "a calculated one from the Alexandria database"}, "values": {"unscreened_plasma_energy_of_free_electrons_eV": 2.04, "least_unscreened_plasma_energy_over_polarisations_eV": 1.98, "polarisation_of_plasmon_and_onset": "none, as they are those of the mean ε", "lowest_plasmon_eV": 16.43, "interband_onset_eV": null, "reflectance_percent": {"450 nm": 35, "550 nm": 44, "633 nm": 46, "650 nm": 46}, "permittivity_at_633_nm": {"ε1": 3.2, "ε2": 16}, "interband_ε2": {"0.5 eV": 12, "0.75 eV": 5.8, "1 eV": 10, "1.25 eV": 17, "1.5 eV": 16, "2 eV": 15, "3 eV": 6.1, "5 eV": 6.0}, "colour_CIELAB": {"L*": 72, "a*": -1, "b*": 9, "C*": 9}, "sunlight_absorbed_by_an_opaque_piece_percent": 58, "daylight_through_a_10_nm_film_percent": 37, "width_of_hyperbolic_range_eV": 0.0, "absorption_of_a_small_sphere_in_water_um2_per_um3": {"400 to 700 nm": 23, "700 to 1350 nm": 5.3}, "mean_interband_ε2_from_800_to_2500_nm": 12}, "ground_state": {"method": "r²SCAN+rVV10", "program": "dft", "energy_above_hull_meV_per_atom": 92, "magnetic_order": "none"}, "notes_on_the_results": {"notes": ["The free electrons' plasma energy is 2.04 eV (2.0 across c and 2.2 along c). The mean ε₁ first rises through zero at 0.54 eV, but with an ε₂ of 14 that is too damped to count as a plasmon. The lowest zero that is sharp, or has little loss, is the plasmon at 16.43 eV.", "Up to 8 eV, the mean ε₂ of the transitions between bands has local peaks of 17 at 1.4 eV and 7.6 at 5.4 eV. It is already over 1 at 0.3 eV, the lowest energy that is looked at, so no onset is given. A clear window, in which it stays under 1 just above the plasmon, is looked for only where the plasmon lies under 5 eV.", "At 633 nm, by axis, ε is 2.2 + 12i across c and 5.0 + 25i along c. Depending on the polarisation, it reflects 42% across c and 54% along c, a contrast of 13 points by the unrounded values.", "Between 0.5 and 5 eV, a small sphere of it in water absorbs with its most prominent peak at 3.20 eV, where its cross-section for each volume is 40 μm² per μm³ and ε is −1.6 + 4.3i for the polarisation that absorbs most. The sphere's plasmon needs ε₁ near −3.5 and a small ε₂.", "From 2.06 eV to 3.31 eV, ε₁ is negative for one polarisation and positive for another, and that is the widest of several such stretches. But to count as hyperbolic it has to be larger in size than ε₂ in both, and no such range is 0.05 eV wide. Within that stretch it comes nearest at 3.12 eV, where ε is 2.9 + 5.6i across c and −2.6 + 5.6i along c."]}, "run_times": {"this_property": ["r²SCAN+rVV10 single point with independent-particle optics (8 atoms, 392 k-points, 196-point k-mesh for the optics, 124 bands, k·p interpolation between the k-points): 76 s on 4 vCPUs (AMD EPYC)."]}}